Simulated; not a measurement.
{"formula": "GaBO3", "space_group": "R-3c", "property": "relaxed structure and ground state", "method": {"name": "r²SCANh", "program": "dft", "in_general": "The crystal is relaxed with density functional theory in a plane-wave PAW code, using r²SCANh, a hybrid of r²SCAN with a tenth of exact exchange, with spin. DFT starts from a learned potential's guess (PET-MAD or PET-OMat) where that lies near the starting structure, and from the starting structure too where the guess goes far. A few collinear magnetic orders are tried wherever a moment survives, and the relaxation keeps the starting symmetry unless such an order lowers it. All this is at 0 K, for perfectly ordered crystals, without zero-point energy, spin–orbit coupling, a Hubbard U or long-range dispersion forces. Here r²SCAN relaxes each crystal first and searches its magnetic orders. r²SCANh then relaxes it again on a coarser k-mesh, and its energy is corrected to the usual mesh by the change that r²SCAN shows between the two. That leaves an error of about 2 meV per atom in an insulator, and up to 20 in a metal. Where both functionals give a crystal no moments and a gap of over 0.15 eV, and r²SCAN shows that the coarser mesh displaces its structure, that is corrected in the same way."}, "values": {"volume_Å3_per_atom": 8.49, "density_g_per_cm3": 5.03, "formation_energy_eV_per_atom": -2.37, "band_gap_eV": 6.14, "least_direct_gap_eV": 6.14, "magnetic_order": "none"}, "structure": {"cell": {"a": 4.559, "c": 14.159}, "sites": [["Ga", "6b", 0, 0, 0], ["B", "6a", 0, 0, 0.25], ["O", "18e", 0.3012, 0, 0.25]], "relaxed_in": "r²SCANh", "starting_structure": "a measured one from the Crystallography Open Database", "before_relaxation": {"space_group": "R-3c", "cell": {"a": 4.566, "c": 14.176}, "sites": [["Ga", "6b", 0, 0, 0], ["B", "6a", 0, 0, 0.25], ["O", "18e", 0.302, 0, 0.25]]}}, "measured": ["Measured at 100 K: a = 4.566 Å and c = 14.176 Å (Wang et al., Crystals, 2015; COD 1520321). The relaxed volume is 0.4% smaller. In the measured cell, the relaxed fractional coordinates put every atom within 0.01 Å of its measured place."], "notes_on_the_results": {"notes": ["Relaxed GaBO₃: space group R-3c, 10 atoms in the primitive cell, 8.49 Å³ per atom, 5.03 g/cm³", "Neighbours: Ga has 6 O at 1.99 Å [GaO₆ octahedron]. B has 3 O at 1.37 Å. O has 1 B at 1.37 Å and 2 Ga at 1.99 Å. The shortest Ga–Ga distance is 3.53 Å.", "Formation energy: −2.370 eV per atom, from α-Ga (space group Cmce), α-rhombohedral B (space group R-3m) and O₂ molecules.", "Magnetism: no moments.", "r²SCAN had relaxed the crystal to 8.57 Å³ per atom.", "Band gap (r²SCANh): 6.14 eV, direct, at Γ. On this structure r²SCAN's gap is 5.15 eV, and direct."]}, "run_times": {"this_calculation": ["r²SCAN single point, 4 runs (10 atoms): from 4 s (50 k-points) to 15 s (448 k-points) on 4 vCPUs, summing to 34 s.", "r²SCAN relaxation (10 atoms, 100 k-points, 5 steps): 7 s on 4 vCPUs (Intel Xeon Platinum 8259CL).", "r²SCANh relaxation (10 atoms, 50 k-points, 6 steps): 40 s on 16 vCPUs (Intel Xeon).", "r²SCAN single point with band energies, 2 runs (10 atoms, 100 k-points): 6 s (bands at 14 k-points) and 12 s (bands at 90 k-points) on 4 vCPUs (Intel Xeon).", "r²SCANh single point with band energies (10 atoms, 4×4×4 k-mesh, bands at 1 k-point): 12 s on 16 vCPUs (AMD EPYC).", "Together these used 18 vCPU-minutes."]}}